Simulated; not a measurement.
{"formula": "CsH2PO4", "space_group": "P2_1", "property": "lattice thermal conductivity", "of": {"temperature_K": 300}, "method": {"name": "the phonons' Boltzmann equation by relaxation times, with three-phonon and isotope scattering, and wave-like tunnelling between branches, on forces from r²SCAN", "program": "The DFT code and phono3py 4.13, with our own scripts for the force constants", "known_error": "In our tests near 300 K, some in PBEsol, crystals that were too anharmonic for this method or had imaginary modes came out at 0.3 to 4 times the measured value."}, "notes": ["Hydrogen's zero-point motion is large, and its effect on the force constants is left out.", "Wavevectors q are in the reciprocal axes of the conventional cell.", "The remaining notes are on the crystal's structure and ground state.", "The gap in r²SCAN is typically 20 to 30% too narrow, by our tests."], "caution": "Some of these results are doubtful; see the notes after them.", "structure": {"cell": {"a": 4.917, "b": 6.312, "c": 7.988, "beta": 108.83}, "sites": [["Cs", "2a", 0.0235, 0, 0.2648], ["H", "2a", 0.1771, 0.4931, 0.3542], ["H", "2a", 0.5146, 0.2337, -0.0284], ["P", "2a", 0.4719, 0.9871, 0.7622], ["O", "2a", 0.1515, 0.9944, 0.6761], ["O", "2a", 0.3923, 0.4956, 0.392], ["O", "2a", 0.4135, 0.2964, 0.1211], ["O", "2a", 0.413, 0.6988, 0.1323]], "relaxed_in": "r²SCAN", "starting_structure": "a measured one, of the deuterated compound, from the Crystallography Open Database"}, "values": {}, "ground_state": {"method": "r²SCAN", "program": "dft", "energy_above_hull_meV_per_atom": 0, "magnetic_order": "none"}, "notes_on_the_results": {"notes": ["The conductivity isn't settled, since the fitted force constants give imaginary phonons, among them a long sound wave of 5i cm⁻¹ at q = (0, 0, 1/12) (in the Brillouin zone of P2_1), with 57% of its kinetic energy on Cs, 28% on O and 14% on P, which may be the fit's error or a real instability.", "With the imaginary modes simply left out, phono3py gives 0.89 W/(m K) at 300 K, as a mean over directions, with principal values from 0.65 to 1.3. That is by relaxation times and tunnelling, and without four-phonon scattering. It may be far off, and counts as no value. In our test in DFT, five real crystals with modes of up to 110i cm⁻¹ came out at 0.3 to 1.9 times their measured conductivities.", "A separate calculation of its harmonic spectrum, by frozen waves, found no imaginary mode at its own wavevectors."]}, "run_times": {"this_property": ["Drawing of randomly displaced supercells: 3 s on 4 vCPUs (AMD EPYC).", "r²SCAN single point, 72 runs: from 5 s (80 atoms, 4 k-points) to 20 s (48 atoms, 18 k-points) on 16 vCPUs, summing to 10 min.", "r²SCAN single point, 74 runs: from 9 s (64 atoms, 2 k-points) to 21 s (48 atoms, 2×2×2 k-mesh) on 4 vCPUs (AMD EPYC), summing to 19 min.", "r²SCAN DFPT permittivity and Born charges with their ground state (16 atoms, 40 k-points, further k-points of its own for the field's response): 11 s on 16 vCPUs (AMD EPYC).", "phono3py, harmonic phonons, after a fit of force constants to given forces (16 atoms, 441 q-points): 3.9 min on 16 vCPUs (AMD EPYC).", "phono3py, phonon Boltzmann transport by relaxation times with three-phonon scattering, after a fit of force constants to given forces (16 atoms, 441 q-points): 6.9 min on 16 vCPUs (AMD EPYC).", "Together these used 7.0 vCPU-hours."]}}